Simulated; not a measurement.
{"formula": "NaCaVO4", "space_group": "Cmcm", "property": "electronic permittivity and Born charges", "method": {"name": "HSE06 perturbation theory, with the ions held, on the structure from r²SCAN", "program": "dft", "known_error": "In our tests of HSE06 on 19 crystals without moments, the electronic permittivity was typically 2% from the measured one, and at worst 35% too low."}, "notes": ["The indices and the reflectance, at normal incidence, hold well below the gap and above the vibrations, and the polarisability is by Clausius and Mossotti's relation. A single permittivity is a mean over directions, and the single index and the reflectance follow from the mean electronic permittivity. The principal indices are listed lowest first, and the birefringence is their spread.", "Tensors have x along a and y in the plane of a and b, and a Born tensor is that of the atom at its site's listed position, with a row for each direction of the field. An element's sites are numbered in the structure's order.", "The remaining notes are on the crystal's structure and ground state.", "In a chromate or an alkali metal's vanadate, the gap in r²SCAN can be too wide, as four were by 15 to 23% in our tests."], "caution": "Some of these results are doubtful; see the notes after them.", "values": {"electronic_permittivity": 2.97, "refractive_index": 1.72, "principal_refractive_indices": [1.673, 1.734, 1.765], "birefringence": 0.092, "reflectance_below_the_gap": 0.071, "electronic_polarisability_Å3_per_formula_unit": 9.19, "electronic_permittivity_tensor": [[2.8, 0, 0], [0, 3.01, 0], [0, 0, 3.12]], "born_charges_e": [{"site": "Na", "mean": 1.22, "tensor": [[1.36, 0, 0], [0, 1.25, 0.24], [0, -0.19, 1.06]]}, {"site": "Ca", "mean": 2.47, "tensor": [[2.02, 0, 0], [0, 2.45, 0], [0, 0, 2.95]]}, {"site": "V", "mean": 3.18, "tensor": [[2.65, 0, 0], [0, 3.32, 0], [0, 0, 3.58]]}, {"site": "O1", "mean": -1.82, "tensor": [[-0.98, 0, 0], [0, -1.56, -0.8], [0, -0.91, -2.93]]}, {"site": "O2", "mean": -1.62, "tensor": [[-2.04, 0.74, 0], [0.63, -1.95, 0], [0, 0, -0.86]]}]}, "structure": {"cell": {"a": 5.917, "b": 9.263, "c": 7.081}, "sites": [["Na", "4a", 0, 0, 0], ["Ca", "4c", 0, 0.3192, 0.25], ["V", "4c", 0, 0.6453, 0.25], ["O", "8f", 0, 0.2477, 0.5549], ["O", "8g", 0.228, 0.531, 0.25]], "relaxed_in": "r²SCAN", "starting_structure": "a calculated one from the Materials Project"}, "ground_state": {"method": "r²SCAN", "program": "dft", "energy_above_hull_meV_per_atom": 92, "magnetic_order": "none"}, "notes_on_the_results": {"notes": ["The structure's stability wasn't tested in HSE06. In r²SCAN a vibration at Γ is imaginary, at 100i cm⁻¹.", "The remaining notes are on the crystal's structure and ground state.", "The crystal lies 92 meV per atom above another structure of this formula, one built by analogy with a form of NaCaAsO₄, in space group Pnma."]}, "run_times": {"this_property": ["HSE06 single point (14 atoms, 16 k-points): 10 s on 16 vCPUs (Intel Xeon).", "HSE06 DFPT permittivity and Born charges with their ground state (14 atoms, 16 k-points, further k-points of its own for the field's response): 55 s on 16 vCPUs (Intel Xeon).", "Together these used 17 vCPU-minutes."]}}